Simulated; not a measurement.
{"formula": "La2Ru5Ga9", "space_group": "I4/mmm", "property": "Bader charges", "method": {"name": "r²SCAN, with Bader's analysis of the density", "program": "our DFT code", "known_error": "In our tests on over 100 crystals, our DFT code's and VASP's mean charges of an element differed by 0.01 e in the median, and by about 0.3 e at most, in perchlorates, where our DFT code's match a calculation with all the electrons."}, "notes": ["Sites are numbered by element in the order of the structure's list, and are given only where an element's atoms differ by 0.05 e or more.", "A Bader charge is not an oxidation state: in a salt it's usually smaller, and in an alloy it also counts how the atoms share the space.", "Our own script averages the atoms' charges, and gives any maximum of the density on a bond between two like atoms of a non-metal or metalloid to those atoms.", "Electrons between the atoms, as in an electride, count as an atom's unless the density has a maximum there."], "values": {"mean_charges_e": {"La": 1.37, "Ru": -0.68, "Ga": 0.08}, "charges_of_unlike_sites_e": {"Ru1": -0.9, "Ru2": -0.73, "Ru3": -0.53, "Ga1": 0.0, "Ga2": 0.08}, "mean_basin_volumes_Å3": {"La": 20.0, "Ru": 18.8, "Ga": 14.6}}, "structure": {"cell": {"a": 6.212, "c": 13.764}, "sites": [["La", "4c", 0, 0.5, 0], ["Ru", "2a", 0, 0, 0], ["Ru", "4d", 0, 0.5, 0.25], ["Ru", "4e", 0, 0, 0.3243], ["Ga", "2b", 0, 0, 0.5], ["Ga", "16m", 0.2073, 0.2073, 0.1542]], "relaxed_in": "r²SCAN", "starting_structure": "a calculated one, made by putting other elements into a structure from the Materials Project or the Crystallography Open Database and relaxing it with the learned potential PET-OMat"}, "ground_state": {"method": "r²SCAN", "program": "our DFT code", "energy_above_hull_meV_per_atom": 3, "magnetic_order": "none"}, "run_times": {"this_property": ["Our DFT code, r²SCAN single point with Bader charges (16 atoms, 392 k-points): 1.9 min on 4 vCPUs (Intel Xeon)."]}}